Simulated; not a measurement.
{"formula": "Ca2YFe4SbO12", "space_group": "P-1", "property": "magnetic ground state among collinear orders", "method": {"name": "r²SCAN+U (U = 2.5 eV on Fe)", "program": "dft", "known_error": "On oxides and halides with a U in our tests, it told rightly whether a magnet has a net moment or is an antiferromagnet in 158 of 184, missed measured ordered moments by 0.3 μB on average, and gave an order to 10 of 11 that really have none. Its competing phases and elements may have used any of our builds. Put on one zero, their energies agreed within 0.13 meV per atom in nine of ten, but about one magnetic run in fifty ended in another state."}, "notes": ["The moments are spins alone, and a site's is that within a sphere whose radius is about 0.4 of its atom's shortest bond.", "A label such as Fe1 counts that element's sites, in the structure's order.", "The values with spin–orbit coupling rest on a further run, with no atom moved and the spins started along c. All the others leave it out.", "In our tests on oxides, the gap in r²SCAN with a U missed measured ones by 0.5 eV on average, and was about as often too wide as too narrow."], "caution": "Some of these results are doubtful; see the notes after them.", "structure": {"cell": {"a": 10.826, "b": 10.843, "c": 10.843, "alpha": 109.56, "beta": 109.29, "gamma": 109.37}, "sites": [["Ca", "2i", 0.125, 0.379, 0.7593], ["Ca", "2i", 0.25, 0.1224, 0.8792], ["Ca", "2i", 0.2499, 0.6206, 0.3693], ["Ca", "2i", 0.3812, 0.2614, 0.6268], ["Y", "2i", 0.1235, 0.7539, 0.8836], ["Y", "2i", 0.3703, 0.1313, 0.2456], ["Fe", "1a", 0, 0, 0], ["Fe", "1c", 0, 0.5, 0], ["Fe", "1d", 0.5, 0, 0], ["Fe", "1h", 0.5, 0.5, 0.5], ["Fe", "2i", 0.1238, 0.8683, 0.2454], ["Fe", "2i", 0.1264, 0.2445, 0.3712], ["Fe", "2i", 0.2499, 0.373, 0.1301], ["Fe", "2i", 0.2499, 0.8735, 0.6301], ["Fe", "2i", 0.3742, 0.7518, 0.1247], ["Fe", "2i", 0.3759, 0.6278, 0.7511], ["Sb", "1b", 0, 0, 0.5], ["Sb", "1e", 0.5, 0.5, 0], ["Sb", "1f", 0.5, 0, 0.5], ["Sb", "1g", 0, 0.5, 0.5], ["O", "2i", 0.022, 0.1164, 0.6992], ["O", "2i", 0.024, 0.8989, 0.8245], ["O", "2i", 0.0763, 0.3996, 0.3788], ["O", "2i", 0.083, 0.6766, 0.2012], ["O", "2i", 0.0892, 0.4078, 0.1181], ["O", "2i", 0.0974, 0.6744, 0.4778], ["O", "2i", 0.1184, 0.1988, 0.5235], ["O", "2i", 0.1253, 0.9195, 0.0976], ["O", "2i", 0.1732, 0.5816, 0.7011], ["O", "2i", 0.1795, 0.6023, 0.977], ["O", "2i", 0.198, 0.02, 0.6165], ["O", "2i", 0.2061, 0.176, 0.0856], ["O", "2i", 0.2941, 0.9123, 0.8223], ["O", "2i", 0.3023, 0.3827, 0.9794], ["O", "2i", 0.3207, 0.2909, 0.4113], ["O", "2i", 0.3257, 0.0226, 0.399], ["O", "2i", 0.3753, 0.9054, 0.083], ["O", "2i", 0.3799, 0.4777, 0.8024], ["O", "2i", 0.4044, 0.5223, 0.3224], ["O", "2i", 0.4065, 0.8831, 0.5836], ["O", "2i", 0.4206, 0.6244, 0.6006], ["O", "2i", 0.4225, 0.8026, 0.3267], ["O", "2i", 0.4762, 0.1766, 0.0996], ["O", "2i", 0.4768, 0.3007, 0.8813]], "relaxed_in": "r²SCAN+U (U = 2.5 eV on Fe)", "starting_structure": "a calculated one from the Materials Project"}, "values": {"magnetic_order": "ferrimagnetic", "kind_of_order_is_decided_in_this_method": true, "net_moment_μB_per_formula_unit": 10.0, "magnetisation_T": 0.47, "site_moments_μB": {"Fe1": -3.96, "Fe2": -3.95, "Fe3": -3.96, "Fe4": -3.95, "Fe5": 3.69, "Fe6": 3.71, "Fe7": 3.7, "Fe8": 3.72, "Fe9": 3.72, "Fe10": 3.71, "O1": 0.13, "O2": 0.1, "O3": 0.12, "O4": 0.12, "O5": 0.08, "O6": 0.14, "O7": 0.14, "O8": 0.08, "O9": 0.12, "O10": 0.11, "O11": 0.15, "O12": 0.07, "O13": 0.12, "O14": 0.12, "O15": 0.1, "O16": 0.13, "O17": 0.1, "O18": 0.13, "O19": 0.1, "O20": 0.13, "O21": 0.12, "O22": 0.13, "O23": 0.1, "O24": 0.14}, "with_spin_orbit": {"sizes_of_spin_moments_μB": {"Fe": {"from": 3.69, "to": 3.96}}, "net_spin_moment_μB_per_formula_unit": 10.0}, "without_it_on_the_same_k_points": {"sizes_of_spin_moments_μB": {"Fe": {"from": 3.69, "to": 3.96}}, "net_spin_moment_μB_per_formula_unit": 10.0}, "list_of_orders": [{"order": "the ground state's order (spins opposed in all of the Fe2–Fe5 pairs at 3.44 Å, all of the Fe1–Fe6 pairs at 3.46 Å, all of the Fe3–Fe8 pairs at 3.47 Å, all of the Fe10–Fe3 pairs at 3.49 Å, all of the Fe3–Fe9 pairs at 3.49 Å and all of the Fe10–Fe4 pairs at 3.51 Å)", "energy_meV_per_magnetic_atom": -127}, {"order": "spins opposed in all of the Fe2–Fe5 pairs at 3.44 Å, none of the Fe1–Fe6 pairs at 3.46 Å, all of the Fe3–Fe8 pairs at 3.47 Å, all of the Fe10–Fe3 pairs at 3.49 Å, all of the Fe3–Fe9 pairs at 3.49 Å and all of the Fe10–Fe4 pairs at 3.51 Å", "energy_meV_per_magnetic_atom": -114}, {"order": "spins opposed in all of the Fe2–Fe5 pairs at 3.44 Å, all of the Fe1–Fe6 pairs at 3.46 Å, all of the Fe3–Fe8 pairs at 3.47 Å, none of the Fe10–Fe3 pairs at 3.49 Å, all of the Fe3–Fe9 pairs at 3.49 Å and none of the Fe10–Fe4 pairs at 3.51 Å", "energy_meV_per_magnetic_atom": -112}, {"order": "parallel spins", "energy_meV_per_magnetic_atom": 0}]}, "ground_state": {"method": "r²SCAN+U", "program": "dft", "energy_above_hull_meV_per_atom": 0}, "notes_on_the_results": {"notes": ["By their coarse meshes of k-points, the list's energies can be several meV off.", "Spins are opposed in all of the Fe2–Fe5 pairs at 3.44 Å and in all of the Fe1–Fe6 pairs at 3.45 Å.", "This is the lowest state found from 91 collinear starts. The list's distances and energies, per Fe, are from rougher runs with fewer k-points, on the structure relaxed from parallel spins. With the two compared states relaxed and with the full k-points, this state lies 132 meV per Fe below parallel spins. The list leaves out further states, from −110 up."]}}